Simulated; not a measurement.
{"formula": "Cs2KCrF6", "space_group": "Fm-3m", "property": "shifts of the vibrations at Γ with pressure", "method": {"name": "harmonic modes at Γ, from force constants by displacements in r²SCAN+U, in cells with 2% less and more volume, with the shape and atoms relaxed, in the same magnetic order", "program": "The DFT code, with our own scripts for the modes and their slopes", "known_error": "We haven't tested a magnet's slopes against measurement, but in 14 insulators without moments, half of 62 measured slopes, all under 10 cm⁻¹ per GPa, were met within 0.4."}, "notes": ["A Grüneisen parameter is −d ln ν/d ln V, and a slope is that times the frequency over the bulk modulus, both at zero pressure and 0 K.", "In our tests, two codes' Grüneisen parameters differed by up to 0.15 for lines above 170 cm⁻¹, and mostly by up to 0.4 for those from 90 to 150, and none under 90 was compared. For a line near 90 cm⁻¹ that pressure softens fast, they were −5.9 and −4.4.", "Polar modes are taken at their transverse frequencies.", "The remaining notes are on the crystal's structure and ground state.", "In our tests on five chlorides and bromides, the gap in r²SCAN with a U was up to 1.5 eV too narrow. We have tested no fluoride, whose gap may be several eV too narrow.", "r²SCAN+U can choose the wrong magnetic order, or give one to a crystal that really has none."], "caution": "The crystal's structure or ground state is in some doubt; see the notes after the results.", "structure": {"cell": {"a": 8.994}, "sites": [["Cs", "8c", 0.25, 0.25, 0.25], ["K", "4a", 0, 0, 0], ["Cr", "4b", 0.5, 0.5, 0.5], ["F", "24e", 0.2861, 0, 0]], "relaxed_in": "r²SCAN+U (U = 1 eV on Cr)", "starting_structure": "a measured one from the Crystallography Open Database"}, "values": {"highest_mode_slope_cm-1_per_GPa": 9.9, "highest_mode_gruneisen_parameter": 0.77, "least_gruneisen_parameter_of_modes_from_50_cm-1": 0.34, "modes": [{"frequency_cm-1": 67, "symmetry": "T2g", "allowed_in": "Raman", "gruneisen_parameter": 2.3, "slope_cm-1_per_GPa": 3.8, "kinetic_energy_and_motion": "Cs 100%"}, {"frequency_cm-1": 79, "symmetry": "T1g", "allowed_in": "neither Raman nor infrared", "gruneisen_parameter": 2.0, "slope_cm-1_per_GPa": 3.9, "kinetic_energy_and_motion": "F 100%; turns CrF₆ groups"}, {"frequency_cm-1": 88, "symmetry": "T1u", "allowed_in": "infrared", "gruneisen_parameter": 2.9, "slope_cm-1_per_GPa": 6.1, "kinetic_energy_and_motion": "Cs 44%, F 32%"}, {"frequency_cm-1": 165, "symmetry": "T1u", "allowed_in": "infrared", "gruneisen_parameter": 2.2, "slope_cm-1_per_GPa": 9.0, "kinetic_energy_and_motion": "K 78%, F 20%"}, {"frequency_cm-1": 190, "symmetry": "T2u", "allowed_in": "neither Raman nor infrared", "gruneisen_parameter": 0.59, "slope_cm-1_per_GPa": 2.7, "kinetic_energy_and_motion": "F 100%; bends CrF₆ groups"}, {"frequency_cm-1": 239, "symmetry": "T2g", "allowed_in": "Raman", "gruneisen_parameter": 0.34, "slope_cm-1_per_GPa": 2.0, "kinetic_energy_and_motion": "F 100%; bends CrF₆ groups"}, {"frequency_cm-1": 290, "symmetry": "T1u", "allowed_in": "infrared", "gruneisen_parameter": 0.6, "slope_cm-1_per_GPa": 4.2, "kinetic_energy_and_motion": "F 71%, Cr 25%; bends CrF₆ groups"}, {"frequency_cm-1": 429, "symmetry": "Eg", "allowed_in": "Raman", "gruneisen_parameter": 1.09, "slope_cm-1_per_GPa": 11.4, "kinetic_energy_and_motion": "F 100%; stretches Cr–F antisymmetrically"}, {"frequency_cm-1": 504, "symmetry": "T1u", "allowed_in": "infrared", "gruneisen_parameter": 0.83, "slope_cm-1_per_GPa": 10.3, "kinetic_energy_and_motion": "F 52%, Cr 48%; stretches Cr–F antisymmetrically"}, {"frequency_cm-1": 528, "symmetry": "A1g", "allowed_in": "Raman", "gruneisen_parameter": 0.77, "slope_cm-1_per_GPa": 9.9, "kinetic_energy_and_motion": "F 100%; stretches Cr–F symmetrically"}], "bulk_modulus_GPa": 41}, "ground_state": {"method": "r²SCAN+U", "program": "dft", "energy_above_hull_meV_per_atom": 0, "magnetic_order": "ferromagnetic", "kind_of_order_is_decided_in_this_method": false}, "notes_on_the_results": {"notes": ["A separate calculation of its harmonic spectrum, by frozen waves, found no imaginary mode at its own wavevectors.", "The remaining notes are on the crystal's structure and ground state.", "The magnetic order is undecided, since the lowest states are too close to rank with confidence."]}, "run_times": {"this_property": ["r²SCAN+U relaxation in a fixed cell, 3 runs (10 atoms, 6×6×6 k-mesh, spin-polarised): from 6 s (1 step) to 13 s (3 steps) on 16 vCPUs (AMD EPYC), summing to 31 s.", "r²SCAN+U finite-difference Γ-point phonons with their ground state, 3 runs (10 atoms, 4×4×4 k-mesh, spin-polarised): 42 to 56 s each on 16 vCPUs (Intel Xeon), summing to 2.4 min.", "Together these used 46 vCPU-minutes."]}}